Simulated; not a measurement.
{"title": "CH₃* + H* → CH₄(g), at facing atoms of two dimer rows (Si–CH₃ and Ge–H) on otherwise H-covered Si(001)-2×1", "sort": "recombinative desorption", "process": "epitaxy on Si from the vapour, or its doping, pretreatment or contamination", "equation": "CH₃* + H* → CH₄(g)", "surface": "H-covered Si(001)-2×1: rows of dimers, eight to a cell. Each dangling bond bears H, except at the reacting site. The site is facing atoms of two dimer rows (Si and Ge), of which the first bears CH₃ and the second H. In the equation, * marks a group on the surface.", "series": [{"series": "recombinative desorption, as the reaction changes (crystal: Si; face: (001)-2×1; cover of the other sites: H; site: facing atoms of two dimer rows; site's atoms: Si and Ge)", "what_changes": "the reaction", "here": "CH₃* + H* → CH₄(g), at facing atoms of two dimer rows (Si–CH₃ and Ge–H)"}, {"series": "recombinative desorption, as the site changes (reaction: CH₃* + H* → CH₄(g); crystal: Si; face: (001)-2×1; cover of the other sites: H; site's atoms: Si and Ge)", "what_changes": "the site", "here": "at facing atoms of two dimer rows (Si–CH₃ and Ge–H)"}, {"series": "recombinative desorption, as the site's atoms change (reaction: CH₃* + H* → CH₄(g); crystal: Si; face: (001)-2×1; cover of the other sites: H; site: facing atoms of two dimer rows)", "what_changes": "the site's atoms", "here": "at facing atoms of two dimer rows (Si–CH₃ and Ge–H)"}, {"series": "recombinative desorption, as the cover of the other sites changes (reaction: CH₃* + H* → CH₄(g); crystal: Si; face: (001)-2×1; at facing atoms of two dimer rows (Si–CH₃ and Ge–H))", "what_changes": "the cover of the other sites", "here": "H"}], "method": {"slab": "The slab has 7 atomic layers, and was built at the bulk's r²SCAN+rVV10 lattice constants. Its lowest two layers are held, as is the underside's ending of H. The top's reconstruction and cover were chosen, and weren't tested against others. For this record DFT relaxed all but the 64 held atoms of the slab's 163 (GeSi₁₁₁CH₅₀), in a periodic cell of 15.37 by 15.37 Å at 90° (2.36 nm²) that is 25 Å high. Any DFT that went into making the slab beforehand, as for its lattice constants, was done in our DFT code, another plane-wave PAW code.", "dft": "Plane-wave PAW DFT in VASP 6.6.1, with a cutoff of 500 eV, the single k-point (0.25, 0.25), Gaussian smearing of 0.02 eV and a dipole correction. Each gas is one molecule in a box, at the same cutoff. The PAW datasets are VASP's C_GW_new, Ge_d, H_GW and Si, whose projectors are applied in real space on slabs. Structures were converged on r²SCAN+rVV10's own forces, to 0.03 eV/Å unless a doubt says otherwise, by our optimiser, in which a learned potential only chooses the next point. Each energy is then a single point from a fresh start, with its total moment held at a whole number. Where a closed shell on a slab had orbitals that polarise easily, or a narrow gap, a start with opposed moments was tried too, and a triplet if that won, if the gap was narrow or, in r²SCAN+rVV10, if one atom had filled and empty levels close together. A molecule with a small gap was tried at other total moments. Other methods began from r²SCAN+rVV10's moments, and on a slab kept an open shell's total. The lowest state is given, and that search can miss a lower one. The values in HSE06-D3(BJ), rev-vdW-DF2 and RPBE are such single points on r²SCAN+rVV10's structures, and not those methods' own minima or saddles. RPBE has no dispersion term, so can put a state that dispersion binds, as it does a large adsorbed molecule, far too high. Short launches in RPBE start each run, seed its spins, and print the charges of r²SCAN+rVV10's orbitals, which they then hold still. Their energies and forces, of which VASP can warn, aren't used.", "search": "Paths were searched with the potential PET-MAD (PET-MAD-S 1.6, learned from r²SCAN without spin), with D3(BJ) added. From 1 choice of reacting atoms it relaxed 96 poses with the bonds half made, tried to climb from 2 of them to saddles, and drove the bonds from 10 other starts, and found 12 paths, repeats included. One of the lowest paths was then tried in DFT. Each saddle has a negative curvature in DFT, and was followed down on both sides. A lower path, or another reaction altogether, may exist.", "clusters": "A value “on a cluster” is the slab's in HSE06-D3(BJ), plus the named method's less HSE06-D3(BJ)'s on CH22GeSi10, which is cut from each structure around the reacting atoms, with H on its 16 cut bonds. A gas is its own cluster. Those runs are PySCF's, all-electron and scalar-relativistic (X2C), with density fitting and no counterpoise correction. The functionals are in x2c-TZVPPall with added diffuse functions, and the VV10 and rVV10 terms are evaluated on densities that were converged without them. Whatever the cluster leaves out, such as most of a molecule's binding by dispersion, stays the hybrid's. As a test of the cut, the change from r²SCAN+rVV10 to HSE06-D3(BJ) in the barrier differs by 0.00 eV between cluster and slab, or 0% of that value. In six other cases, ωB97M-V's values on a cluster lay a mean 0.07 eV (6%) from its values on the whole slab in our DFT code, mostly binding more, and 0.19 eV (25%) for one adsorption.", "zero_point_terms": "They are harmonic, from the vibrations of 15 atoms at and around the reacting bonds, with all the others held. Each is for r²SCAN+rVV10's own states, and needn't suit a method whose value is between others. DFT's are from central differences of 0.03 Å, which soften the turning of an X–H, so that a free H₂'s or HF's reads up to about 200i cm⁻¹. "}, "known_errors": ["This sort of step missed our check against measurements. Against 6 measured barriers to the desorption of H₂ from Si, Ge and diamond, and of HCl and HBr from Ge, with zero-point terms added and the lowest of our mechanisms for each, r²SCAN+rVV10 was off by 0.33 eV on average (15% of their mean size), and too high in 4. On the same structures the error was 0.34 eV (15%) in HSE06-D3(BJ), 0.43 eV (19%) in rev-vdW-DF2, 0.49 eV (21%) in RPBE. Of 8 differences over 0.3 eV between those cases, r²SCAN+rVV10 had the right sign in 8, and was off by 0.63 eV (39%) on average. Most of the references rest on desorption peaks with an assumed prefactor, and are uncertain by about 15%. The largest misses, on diamond, are each for one mechanism. These checks, and any counts of repeated searches, are from calculations in our DFT code, another code. On our DFT code's structures for 81 cases, VASP's barriers and energies differed from that code's by a mean 0.016 eV in r²SCAN+rVV10 (1.4% of their mean size), by 0.009 eV or less in HSE06-D3(BJ) and RPBE (under 1%), and by 0.031 eV in rev-vdW-DF2 (3%). In the 38 quickest of 64 cases that were repeated whole, r²SCAN+rVV10's values differed by a median 0.013 eV (1%). But three of those searches ended with another path or site, and had values up to fourfold, or 1.5 eV, apart.", "In 94 random steps of this kind, a second search with two to four times the tries found a path more than 0.1 eV lower, or one with no barrier, in 6, where barriers averaged 1.0 eV. Six slower ones hadn't ended, and neither search can find a mechanism that wasn't among its routes.", "In our DFT code, a finer k-mesh moved barriers and reaction energies by under 0.01 eV on average (under 1%), and by 0.17 eV at most.", "Energies are electronic ones, extrapolated to no smearing, with no zero-point, thermal or entropy terms and no spin–orbit coupling. They hold for this slab and coverage, and the slab's size wasn't varied for this case."], "reacting_bonds": {"site_and_mechanism": "the two groups join and leave", "bonds_to_form": ["C160–H159"], "bonds_to_break": ["Si11–C160", "Ge10–H159"]}, "outcome": "One saddle was found on the path.", "values": [{"quantity": "barrier", "definition": "The energy of the saddle less that of the surface before the step.", "eV": {"r²SCAN+rVV10": 2.67, "HSE06-D3(BJ)": 2.8, "rev-vdW-DF2": 2.44, "RPBE": 2.62, "ωB97M-V on a cluster": 3.38}, "agreement": "The slab's 3 methods with dispersion span 0.36 eV, or 13% of r²SCAN+rVV10's value.", "zero_point_term_to_add_eV": {"r²SCAN+rVV10": -0.06}}, {"quantity": "reverse barrier", "definition": "The energy of the saddle less that of the path's end.", "eV": {"r²SCAN+rVV10": 0.96, "HSE06-D3(BJ)": 1.1, "rev-vdW-DF2": 0.76, "RPBE": 1.11, "ωB97M-V on a cluster": null}, "agreement": "The slab's 3 methods with dispersion span 0.34 eV, or 35% of r²SCAN+rVV10's value.", "zero_point_term_to_add_eV": {"r²SCAN+rVV10": -0.1}}, {"quantity": "reaction energy", "definition": "The energy of the products apart less that of the surface before the step. It's negative where the step releases energy. The surface after is the lowest of 3 relaxed forms.", "eV": {"r²SCAN+rVV10": 1.84, "HSE06-D3(BJ)": 1.87, "rev-vdW-DF2": 1.82, "RPBE": 1.43, "ωB97M-V on a cluster": null}, "agreement": "The slab's 3 methods with dispersion agree on the sign, and span 0.05 eV, or 3% of r²SCAN+rVV10's value. RPBE, without dispersion, has the same sign as r²SCAN+rVV10.", "zero_point_term_to_add_eV": {"r²SCAN+rVV10": 0.02}}, {"quantity": "reaction energy before anything leaves", "definition": "The energy of the path's end less that of the surface before the step.", "eV": {"r²SCAN+rVV10": 1.7, "HSE06-D3(BJ)": 1.7, "rev-vdW-DF2": 1.67, "RPBE": 1.51, "ωB97M-V on a cluster": null}, "agreement": "The slab's 3 methods with dispersion agree on the sign, and span 0.03 eV, or 2% of r²SCAN+rVV10's value. RPBE, without dispersion, has the same sign as r²SCAN+rVV10.", "zero_point_term_to_add_eV": {"r²SCAN+rVV10": 0.03}}, {"quantity": "desorption energy of what leaves", "definition": "The energy of the products apart less that of the path's end. It includes the surface's relaxation afterwards, and no barrier to it was searched for.", "eV": {"r²SCAN+rVV10": 0.14, "HSE06-D3(BJ)": 0.17, "rev-vdW-DF2": 0.15, "RPBE": -0.09, "ωB97M-V on a cluster": null}, "agreement": "The slab's 3 methods with dispersion agree on the sign, and span 0.03 eV, or 21% of r²SCAN+rVV10's value. RPBE, without dispersion, has the opposite sign to r²SCAN+rVV10.", "zero_point_term_to_add_eV": {"r²SCAN+rVV10": -0.01}}], "rate_constants": {"about": "log₁₀ of rates in s⁻¹ over one saddle at one site, by harmonic transition-state theory. Each takes its method's energies, and r²SCAN+rVV10's quantum vibrations of the atoms that the zero-point terms cover, with those under 50 cm⁻¹ raised to that. The spread is that of the methods with dispersion. It isn't the whole error, since tunnelling, other paths, anharmonic motion and the other atoms' entropy are left out. None is given where a barrier is too low for the theory, or from a molecule that the method binds by under 3kT. They haven't been checked against measurements, and aren't rates of growth or etching.", "tables": [{"of": "From the surface before the step over the saddle.", "rates": [{"celsius": 400, "log10_per_second": {"r²SCAN+rVV10": -6.9, "HSE06-D3(BJ)": -7.9, "rev-vdW-DF2": -5.2, "RPBE": -6.5, "ωB97M-V on a cluster": -12.2}, "spread_in_decades": 7.0}, {"celsius": 600, "log10_per_second": {"r²SCAN+rVV10": -2.4, "HSE06-D3(BJ)": -3.1, "rev-vdW-DF2": -1.0, "RPBE": -2.1, "ωB97M-V on a cluster": -6.5}, "spread_in_decades": 5.5}, {"celsius": 800, "log10_per_second": {"r²SCAN+rVV10": 0.5, "HSE06-D3(BJ)": -0.2, "rev-vdW-DF2": 1.6, "RPBE": 0.7, "ωB97M-V on a cluster": -2.9}, "spread_in_decades": 4.5}, {"celsius": 1000, "log10_per_second": {"r²SCAN+rVV10": 2.4, "HSE06-D3(BJ)": 1.9, "rev-vdW-DF2": 3.3, "RPBE": 2.6, "ωB97M-V on a cluster": -0.4}, "spread_in_decades": 3.7}]}]}, "notes": ["ωB97M-V on a cluster gave no energy for the path's end and the surface after the step. A closed shell or a doublet on the cluster can't stand for the slab's spin.", "HSE06-D3(BJ)'s exact exchange is on VASP's coarser grid (PRECFOCK = Fast). "], "states": {"about": "All of these are r²SCAN+rVV10's, unless a key names another method. An atom's number is its place in the cell, and a bonded neighbour is any atom within about 1.3 times the sum of the covalent radii, which at a saddle can be a mere contact. Energies count from the surface before the step, with any arriving gas far away. An imaginary wavenumber is from DFT's curvature along a direction that the optimiser's model gave, so its size is roughly a lower limit. Stiff vibrations are the harmonic ones above 1300 cm⁻¹, of the atoms around the reacting bonds alone. An atom's moment is that within its Voronoi cell. A slab's gap and edges are those of the whole thin slab at its k-points, surface states and underside included, so they aren't the material's own. Those points omit Γ, so they can overstate even the slab's gap, and serve only to compare states. Where a molecule has no bound empty level, its LUMO is a state of its box. The dipole is the whole cell's, and is positive where its positive end is on top. Bader's charges are left out where their basins were doubtful, and on a slab with covalent bonds between like atoms, where their signs can mislead. Hirshfeld's are on another scale, and are usually several times smaller. ", "in_order": [{"state": "the surface before the step", "is": "a minimum", "energy_eV": 0.0, "lengths_Å": {"C160–H159": 4.04, "Si11–C160": 1.88, "Ge10–H159": 1.54}, "stiff_vibrations_per_cm": [1435, 1438, 2054, 2145, 2158, 3014, 3101, 3104], "bonded_neighbours_Å": {"Ge10": "H159 1.54, Si22 2.40, Si26 2.40, Si9 2.45", "Si11": "C160 1.88, Si23 2.36, Si27 2.36, Si12 2.41", "H159": "Ge10 1.54", "C160": "H162 1.09, H163 1.09, H161 1.09, Si11 1.88"}, "hirshfeld_charges_e": {"Ge10": 0.05, "Si11": 0.12, "H159": -0.06, "C160": -0.2}, "gap_eV": {"r²SCAN+rVV10": 1.98, "HSE06-D3(BJ)": 2.41}, "band_edges_from_the_vacuum_eV": {"r²SCAN+rVV10": {"highest_filled": -5.29, "lowest_empty": -3.32}, "HSE06-D3(BJ)": {"highest_filled": -5.54, "lowest_empty": -3.13}}, "dipole_e_Å": 0.32}, {"state": "the path's start", "is": "a minimum", "energy_eV": 0.0, "lengths_Å": {"C160–H159": 4.05, "Si11–C160": 1.88, "Ge10–H159": 1.54}}, {"state": "the saddle", "is": "a saddle", "energy_eV": 2.67, "lengths_Å": {"C160–H159": 1.39, "Si11–C160": 2.48, "Ge10–H159": 1.84}, "angles_deg": {"Si11–C160–H159": 155, "Ge10–H159–C160": 141}, "imaginary_wavenumber_per_cm": 986, "stiff_vibrations_per_cm": [1327, 1337, 1376, 2158, 2161, 3056, 3231, 3249], "bonded_neighbours_Å": {"Ge10": "H159 1.84, Si22 2.41, Si26 2.41, Si9 2.49", "Si11": "Si27 2.34, Si23 2.34, Si12 2.45", "H159": "C160 1.39, Ge10 1.84", "C160": "H161 1.08, H163 1.08, H162 1.08, H159 1.39"}, "hirshfeld_charges_e": {"Ge10": 0.03, "Si11": 0.07, "H159": -0.01, "C160": -0.13}, "gap_eV": {"r²SCAN+rVV10": 1.19, "HSE06-D3(BJ)": 1.46}, "dipole_e_Å": 0.35}, {"state": "the path's end", "is": "a minimum", "energy_eV": 1.7, "lengths_Å": {"C160–H159": 1.09, "Si11–C160": 4.08, "Ge10–H159": 3.58}, "bonded_neighbours_Å": {"Ge10": "Si26 2.39, Si22 2.40, Si9 2.45", "Si11": "Si23 2.34, Si27 2.34, Si12 2.40", "H159": "C160 1.09", "C160": "H162 1.09, H163 1.09, H159 1.09, H161 1.09"}, "hirshfeld_charges_e": {"Ge10": 0.03, "Si11": 0.03, "H159": 0.03, "C160": -0.17}, "moments_muB": {"cell": 0.0, "Si11": 0.64, "Ge10": -0.57}, "gap_eV": {"r²SCAN+rVV10": 1.01, "HSE06-D3(BJ)": 1.39}, "dipole_e_Å": 0.22}, {"state": "the surface after the step", "is": "a minimum", "stiff_vibrations_per_cm": [2158, 2161], "bonded_neighbours_Å": {"Ge10": "Si26 2.39, Si22 2.40, Si9 2.45", "Si11": "Si23 2.34, Si27 2.34, Si12 2.40"}, "hirshfeld_charges_e": {"Ge10": 0.01, "Si11": 0.01}, "moments_muB": {"cell": 0.0, "Si11": 0.67, "Ge10": -0.6}, "gap_eV": {"r²SCAN+rVV10": 1.02, "HSE06-D3(BJ)": 1.39}, "band_edges_from_the_vacuum_eV": {"r²SCAN+rVV10": {"highest_filled": -5.12, "lowest_empty": -4.1}, "HSE06-D3(BJ)": {"highest_filled": -5.3, "lowest_empty": -3.91}}, "dipole_e_Å": 0.19}, {"state": "the leaving gas", "is": "a molecule of CH₄", "lengths_Å": {"C160–H159": 1.09}, "bonded_neighbours_Å": {"H159": "C160 1.09", "C160": "H161 1.09, H162 1.09, H163 1.09, H159 1.09"}, "hirshfeld_charges_e": {"H159": 0.04, "C160": -0.16}, "homo_lumo_gap_eV": {"r²SCAN+rVV10": 9.67, "HSE06-D3(BJ)": 10.15}}]}, "structures": {"about": "Positions in Å of the reacting groups and the atoms that hold them, with the vacuum along +z. The slab is periodic in its plane, so two bonded atoms may be printed a cell apart. The minima and saddles are r²SCAN+rVV10's.", "the path's start": "Si9 0.68 7.69 14.98; Ge10 3.13 7.69 15.02; Si11 8.40 7.69 15.01; Si12 10.81 7.69 14.97; Si22 3.74 5.74 13.76; Si23 7.80 5.78 13.76; Si26 3.74 9.63 13.76; Si27 7.80 9.60 13.76; H159 3.68 7.69 16.45; C160 7.72 7.69 16.77; H161 6.62 7.69 16.75; H162 8.05 6.80 17.32; H163 8.05 8.58 17.32", "the saddle": "Si9 0.73 7.69 15.04; Ge10 3.21 7.69 15.11; Si11 8.28 7.69 14.95; Si12 10.73 7.69 15.03; Si22 3.74 5.77 13.75; Si23 7.80 5.76 13.70; Si26 3.74 9.61 13.75; Si27 7.80 9.61 13.70; H159 4.71 7.69 16.18; C160 6.09 7.69 16.11; H161 6.01 7.68 15.04; H162 6.29 6.76 16.63; H163 6.28 8.63 16.62", "the path's end": "Si9 0.67 7.69 14.98; Ge10 3.12 7.69 15.01; Si11 8.43 7.69 14.93; Si12 10.83 7.69 14.97; Si22 3.75 5.74 13.76; Si23 7.79 5.76 13.76; Si26 3.75 9.64 13.76; Si27 7.79 9.62 13.76; H159 4.67 6.12 17.82; C160 5.72 6.14 17.56; H161 5.83 6.00 16.48; H162 6.25 5.35 18.09; H163 6.15 7.11 17.84"}, "run_times": ["relaxations with the learned potential PET-MAD and D3(BJ) (163 atoms): 40 s on 8 vCPUs (AMD EPYC).", "search for the step's paths with the learned potential PET-MAD and D3(BJ) (163 atoms): 1,922 s on 16 vCPUs (AMD EPYC).", "single points of a molecule or a capped cluster in HSE06-D3(BJ), ωB97M-V, r²SCAN+rVV10, in a triple-zeta basis, in PySCF, 2 runs (34 atoms): 445 to 545 s each on 16 vCPUs (AMD EPYC, Intel Xeon).", "single points of a molecule or a capped cluster in HSE06-D3(BJ), ωB97M-V, r²SCAN+rVV10, in a triple-zeta basis, in PySCF (5 atoms): 11 s on 8 vCPUs (Intel Xeon)."]}